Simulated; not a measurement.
{"formula": "Ba3Ge2Bi2", "space_group": "Immm", "property": "orbital make-up of the electronic states", "method": {"name": "r²SCAN+rVV10, with Löwdin's projections of the states", "program": "our DFT code", "known_error": "In our tests on 61 crystals, our DFT code and VASP agreed within 0.05 eV on a centre and 1 point on a share nine times in ten, but another choice of orbitals often changes a share by 10 to 60% of itself, and typically moves a centre by 0.1 eV, or by 0.3 for an early metal's d and 0.7 for a metal's p."}, "notes": ["Our DFT code projects the states on free atoms' orbitals, made orthogonal by Löwdin's method, and our own script averages over energy, so counts and shares are approximate.", "A shell's centre is the mean energy of the middle 80% of its filled states, over all its element's atoms, and its marks are the means around their 10% and 90% points. Its count includes its share of the bonds, so a formally empty shell has one too.", "Energies are from the Fermi level, and states are counted down to −17 eV. A shell may have gaps between its marks, so its centre is a mean and needn't be a level. Weight in a distant band can pull a mark far out, and the centre too.", "Densities of states are of both spins, and are converged to about 5%, except beside narrow peaks and in dips. Those at the Fermi level are averaged over about 0.1 eV, so beside a steep edge they take in its tail.", "The rest of the states lies in shells that aren't named, such as most elements' outer s, or in no orbital, as between the atoms. Most metals' empty p shells aren't projected on, so their neighbours' counts and shares take in part of that weight.", "The empty d shell of Ba is projected on for the shares, and not for the counts.", "The d shell of Ba is wide enough to take in part of the neighbours' states, so its weight at the Fermi level can be too high.", "These states are calculated without spin–orbit coupling, which would split Ba 5p and Bi 6p."], "values": {"filled_shells": {"Ba 5p": {"electrons_per_atom": 6.0, "centre_eV": -14.17, "lower_mark_eV": -14.4, "upper_mark_eV": -13.8}, "Ge 4s": {"electrons_per_atom": 1.7, "centre_eV": -7.9, "lower_mark_eV": -10.5, "upper_mark_eV": -2.8}, "Ge 4p": {"electrons_per_atom": 3.1, "centre_eV": -2.43, "lower_mark_eV": null, "upper_mark_eV": -0.5}, "Bi 6s": {"electrons_per_atom": 1.8, "centre_eV": -10.81, "lower_mark_eV": -11.6, "upper_mark_eV": -7.7}, "Bi 6p": {"electrons_per_atom": 4.2, "centre_eV": -2.18, "lower_mark_eV": -4.9, "upper_mark_eV": -0.7}}, "states_at_the_fermi_level_per_eV_per_atom": 0.42, "mean_states_per_eV_per_atom_in_ranges_from_the_fermi_level": {"−1.5 to 0 eV": 0.47, "−0.3 to 0 eV": 0.39, "0 to 0.3 eV": 0.39, "0 to 1.5 eV": 0.58}, "shares_at_the_fermi_level_percent": {"Ge 4p": 44, "Ba 5d": 35, "Bi 6p": 13, "Ge 4s": 2, "Bi 6s": 1, "the rest": 5}, "states_at_the_fermi_level_per_eV_per_atom_of_its_element": {"Ba 5d": 0.34, "Ge 4s": 0.027, "Ge 4p": 0.66, "Bi 6s": 0.022, "Bi 6p": 0.19}}, "structure": {"cell": {"a": 4.982, "b": 5.151, "c": 19.991}, "sites": [["Ba", "2a", 0, 0, 0], ["Ba", "4j", 0.5, 0, 0.3219], ["Ge", "4i", 0, 0, 0.436], ["Bi", "4j", 0.5, 0, 0.138]], "relaxed_in": "r²SCAN+rVV10", "starting_structure": "a calculated one from the Alexandria database"}, "ground_state": {"method": "r²SCAN+rVV10", "program": "our DFT code", "energy_above_hull_meV_per_atom": 138, "magnetic_order": "none"}, "notes_on_the_results": {"notes": ["Part of Ge 4p lies far down, among the s bands, which pull its lower mark down to −7.5 eV, so that isn't given as a value.", "Within 1.5 eV of the Fermi level the density of states, per eV and atom and averaged over about 0.1 eV, is highest (0.95) at +0.50 eV. It stays above half of that from +0.28 to +0.72 eV. Within 1.5 eV of the Fermi level it is lowest (0.33) at −1.35 eV."]}, "run_times": {"this_property": ["Our DFT code, r²SCAN+rVV10 single point with density of states, 2 runs (7 atoms, 8×8×8 k-mesh, 14×14×14 k-mesh for the density of states): 42 to 46 s each on 16 vCPUs (AMD EPYC).", "Of these, the runs added for the analysis of the shells (methods run: r²SCAN+rVV10) used 12 vCPU-minutes.", "Of these, the runs added for the analysis of the Fermi level (methods run: r²SCAN+rVV10) used 11 vCPU-minutes.", "A calculation may also rest on runs that weren't added for it."]}}